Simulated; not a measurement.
{"formula": "Sc3TiTa3N8", "space_group": "R-3m", "property": "Bader charges", "method": {"name": "r²SCAN, with Bader's analysis of the density", "program": "our DFT code", "known_error": "In our tests on over 100 crystals, our DFT code's and VASP's mean charges of an element differed by 0.01 e in the median, and by about 0.3 e at most, in perchlorates, where our DFT code's match a calculation with all the electrons."}, "notes": ["Sites are numbered by element in the order of the structure's list, and are given only where an element's atoms differ by 0.05 e or more.", "A Bader charge is not an oxidation state: in a salt it's usually smaller, and in an alloy it also counts how the atoms share the space.", "Our own script averages the atoms' charges, and gives any maximum of the density on a bond between two like atoms of a non-metal or metalloid to those atoms.", "Electrons between the atoms, as in an electride, count as an atom's unless the density has a maximum there.", "The values leave out spin–orbit coupling."], "structure": {"cell": {"a": 6.133, "c": 15.44}, "sites": [["Sc", "9d", 0.5, 0, 0.5], ["Ti", "3a", 0, 0, 0], ["Ta", "9e", 0.5, 0, 0], ["N", "6c", 0, 0, 0.2514], ["N", "18h", 0.162, 0.838, 0.0758]], "relaxed_in": "r²SCAN", "starting_structure": "a calculated one from the Alexandria database"}, "values": {"mean_charges_e": {"Sc": 1.82, "Ti": 1.98, "Ta": 2.28, "N": -1.79}, "charges_of_unlike_sites_e": {"N1": -1.9, "N2": -1.75}, "mean_basin_volumes_Å3": {"Sc": 8.7, "Ti": 7.2, "Ta": 10.5, "N": 12.8}}, "ground_state": {"method": "r²SCAN", "program": "our DFT code", "energy_above_hull_meV_per_atom": 62, "magnetic_order": "none"}, "run_times": {"this_property": ["Our DFT code, r²SCAN single point with Bader charges (15 atoms, 8×8×8 k-mesh): 59 s on 4 vCPUs (Intel Xeon)."]}}